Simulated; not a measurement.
{"formula": "Th2Se5", "space_group": "Pbcn", "property": "Bader charges", "method": {"name": "r²SCAN, with Bader's analysis of the density", "program": "our DFT code", "known_error": "In our tests on over 100 crystals, our DFT code's and VASP's mean charges of an element differed by 0.01 e in the median, and by about 0.3 e at most, in perchlorates, where our DFT code's match a calculation with all the electrons."}, "notes": ["Sites are numbered by element in the order of the structure's list, and are given only where an element's atoms differ by 0.05 e or more.", "A Bader charge is not an oxidation state: in a salt it's usually smaller, and in an alloy it also counts how the atoms share the space.", "Our own script averages the atoms' charges, and gives any maximum of the density on a bond between two like atoms of a non-metal or metalloid to those atoms.", "The values leave out spin–orbit coupling."], "values": {"mean_charges_e": {"Th": 2.24, "Se": -0.9}, "charges_of_unlike_sites_e": {"Se1": -1.11, "Se2": -0.71, "Se3": -0.98}, "mean_basin_volumes_Å3": {"Th": 21.0, "Se": 26.2}}, "structure": {"cell": {"a": 8.029, "b": 10.722, "c": 8.041}, "sites": [["Th", "8d", 0.262, 0.1471, -0.0129], ["Se", "4c", 0, 0.7496, 0.25], ["Se", "8d", 0.11, 0.1021, 0.3596], ["Se", "8d", 0.1325, 0.3927, 0.1162]], "relaxed_in": "r²SCAN", "starting_structure": "a measured one from the Crystallography Open Database"}, "ground_state": {"method": "r²SCAN", "program": "our DFT code", "energy_above_hull_meV_per_atom": 0, "magnetic_order": "none"}, "notes_on_the_results": {"notes": ["The remaining notes are on the crystal's structure and ground state.", "At its size, the gap in r²SCAN is typically 20 to 40% too narrow, by our tests, and can be under half the real one."]}, "run_times": {"this_property": ["Our DFT code, r²SCAN single point with Bader charges (28 atoms, 72 k-points): 29 s on 16 vCPUs (AMD EPYC)."]}}